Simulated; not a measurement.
{"formula": "Tl2Ti2O5", "space_group": "C2/m", "property": "electric field gradients and quadrupole couplings", "method": {"name": "r²SCAN", "program": "dft", "known_error": "In our tests on 74 crystals, 83 quadrupole couplings of various elements lay typically 10% from the measured ones, and within 25% four times in five, though small ones can be far off."}, "notes": ["The gradients are for atoms at rest. Vzz is the tensor's principal value of largest size. A coupling is the size of eQVzz/h, for the isotope's tabulated quadrupole moment Q (Stone, IAEA, INDC(NDS)-0833, 2021). A site's number counts its element's sites in the structure's order.", "Spin–orbit coupling is left out, which can move the gradients at and beside Tl. In our tests it moved some heavy elements' by next to nothing, and Bi's in Bi₂Se₃ by over half.", "We haven't compared a gradient at Tl with measurement, so the known error doesn't cover it.", "The remaining notes are on the crystal's structure and ground state.", "The gap in r²SCAN is typically 20 to 30% too narrow, by our tests.", "With spin–orbit coupling a gap in r²SCAN is usually too narrow, so it needn't be nearer the real one than the gap without."], "caution": "Some of these results are doubtful; see the notes after them.", "structure": {"cell": {"a": 11.289, "b": 3.798, "c": 6.848, "beta": 96.51}, "sites": [["Tl", "4i", 0.3856, 0, 0.6225], ["Ti", "4i", 0.1493, 0, 0.9089], ["O", "2a", 0, 0, 0], ["O", "4i", 0.1448, 0, 0.653], ["O", "4i", 0.3187, 0, 0.0282]], "relaxed_in": "r²SCAN", "starting_structure": "a calculated one, made by putting other elements into a structure from the Materials Project or the Crystallography Open Database and relaxing it with the learned potential PET-OMat"}, "values": {"sites": {"Tl": {"Vzz_1e21_V_per_m2": -6.15, "asymmetry": 0.7}, "Ti": {"Vzz_1e21_V_per_m2": -2.48, "asymmetry": 0.61, "Vzz_axis": "towards a neighbouring O", "isotope": "49Ti", "quadrupole_coupling_size_MHz": 14.8, "highest_NQR_line_MHz": 3.05}, "O1": {"Vzz_1e21_V_per_m2": 1.48, "asymmetry": 0.83, "isotope": "17O", "quadrupole_coupling_size_MHz": 0.919, "highest_NQR_line_MHz": 0.25}, "O2": {"Vzz_1e21_V_per_m2": 0.61, "asymmetry": 0.9, "isotope": "17O", "quadrupole_coupling_size_MHz": 0.381, "highest_NQR_line_MHz": 0.102}, "O3": {"Vzz_1e21_V_per_m2": 1.39, "asymmetry": 0.67, "isotope": "17O", "quadrupole_coupling_size_MHz": 0.858, "highest_NQR_line_MHz": 0.24}}}, "ground_state": {"method": "r²SCAN", "program": "dft", "energy_above_hull_meV_per_atom": 38, "magnetic_order": "none"}, "notes_on_the_results": {"notes": ["Where the asymmetry is near 1, Vzz's sign and axis say little."]}, "run_times": {"this_property": ["r²SCAN single point with electric field gradients (9 atoms, 288 k-points): 29 s on 4 vCPUs (Intel Xeon)."]}}